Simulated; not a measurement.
{"formula": "Cu3SbSe4", "space_group": "I-42m", "property": "relaxed structure and ground state", "method": {"name": "OFR2", "program": "VASP 6.6.1", "in_general": "The crystal is relaxed with density functional theory in VASP, a plane-wave PAW code, using OFR2, a meta-GGA functional that takes the density's Laplacian in place of the orbitals' kinetic energy, with spin. DFT starts from a learned potential's guess (PET-MAD or PET-OMat) where that lies near the starting structure, and from the starting structure too where the guess goes far. A few collinear magnetic orders are tried wherever a moment survives, and the relaxation keeps the starting symmetry unless such an order lowers it. All this is at 0 K, for perfectly ordered crystals, without zero-point energy, spin–orbit coupling, a Hubbard U or long-range dispersion forces. VASP gives the energies, forces and stresses, and our own optimiser moves the atoms and the cell, with the stress corrected for the finite cutoff. In our tests 14 of 17 magnets with up to four atoms gave a result, for 4 to 38 core-hours each, and most larger ones hadn't after three hours on 16 CPUs. Its stress missed its energy's slope by enough to move the volumes of elemental H, Mn and Fe by 4 to 5%, and its forces on Zr were noisy by up to 0.08 eV/Å. Two elements that it doesn't take here converged in it to energies that seem too low by over 0.1 eV per atom, and a compound could do the same.", "caveats": ["In our tests this functional took one or more elements, which it isn't run on, to energies that seem too low by over 0.1 eV per atom. A compound could do the same."]}, "values": {"volume_Å3_per_atom": 22.17, "density_g_per_cm3": 5.88, "formation_energy_eV_per_atom": -0.193, "band_gap_eV": 0.0, "magnetic_order": "none"}, "structure": {"cell": {"a": 5.631, "c": 11.188}, "sites": [["Cu", "2a", 0, 0, 0], ["Cu", "4d", 0, 0.5, 0.25], ["Sb", "2b", 0, 0, 0.5], ["Se", "8i", 0.2322, 0.2322, 0.1345]], "relaxed_in": "OFR2", "starting_structure": "a measured one from the Crystallography Open Database", "before_relaxation": {"space_group": "I-42m", "cell": {"a": 5.661, "c": 11.28}, "sites": [["Cu", "2a", 0, 0, 0], ["Cu", "4d", 0, 0.5, 0.25], ["Sb", "2b", 0, 0, 0.5], ["Se", "8i", 0.2421, 0.2421, 0.1313]]}}, "measured": ["Measured at an unlisted temperature: a = 5.661 Å and c = 11.280 Å (Zeitschrift für Kristallographie 209, 685, 1994; COD 8104120). The relaxed volume is 1.9% smaller. In the measured cell, the relaxed fractional coordinates put every atom within 0.09 Å of its measured place. One Sb atom's 4 nearest Se in the measured crystal lie at a mean of 2.54 Å, and in the relaxed one the same atoms lie at a mean of 2.61 Å. Either the calculation or the measurement may be at fault, since published coordinates are often much less sure than the cell."], "notes_on_the_results": {"notes": ["Relaxed Cu₃SbSe₄: space group I-42m, 8 atoms in the primitive cell, 22.17 Å³ per atom, 5.88 g/cm³", "Neighbours: Cu1 has 4 Se at 2.38 Å [CuSe₄ tetrahedron, angles 102 to 113°]. Cu2 has 4 Se at 2.38 Å [CuSe₄ tetrahedron, angles 107 to 114°]. Sb has 4 Se at 2.61 Å [SbSe₄ tetrahedron]. Se has 3 Cu at 2.38 Å and 1 Sb at 2.61 Å. The shortest Cu–Cu distance is 3.97 Å and Cu–Sb 3.97 Å.", "Formation energy: −0.193 eV per atom, from fcc Cu (space group Fm-3m), rhombohedral Sb (space group R-3m) and trigonal Se (space group P3_121).", "Magnetism: no moments. No lower state came from starting with parallel spins.", "Band gap (OFR2): none, as the valence and conduction bands overlap, by at least 0.54 eV. The density of states at the Fermi level, averaged over about 0.1 eV, is 0.29 per eV per atom."]}, "run_times": {"this_calculation": ["VASP, OFR2 single point, 4 runs (8 atoms): from 96 s (32 k-points, spin-polarised, light settings) to 2.5 min (147 k-points, spin-polarised, light settings) on 4 vCPUs, summing to 8.3 min.", "The learned potential PET-OMat, finite-difference Hessian to precondition DFT's relaxation, 2 runs (8 atoms): 7 to 11 s each on 4 vCPUs.", "VASP, OFR2 relaxation, 2 runs (8 atoms, 3 steps): 89 s (147 k-points) and 2.7 min (245 k-points) on 16 vCPUs (Intel Xeon).", "VASP, OFR2 single point with band energies (8 atoms, 245 k-points, bands at 314 k-points): 5.7 min on 16 vCPUs (AMD EPYC).", "Together these used 3.2 vCPU-hours."]}}